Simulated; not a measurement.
{"formula": "ZnCo3Fe8O16", "space_group": "P-4m2", "property": "relaxed structure and formation energy", "method": {"name": "r²SCAN+U (U = 2.3 eV on Co and 2.5 eV on Fe)", "program": "dft", "known_error": "On oxides and halides with a U in our tests, it missed measured formation enthalpies by 0.03 eV per atom and volumes by 1% on average. Its competing phases and elements may have used any of our builds. Put on one zero, their energies agreed within 0.13 meV per atom in nine of ten, but about one magnetic run in fifty ended in another state."}, "notes": ["A learned potential took the relaxation's first steps, and DFT finished it. No distortion of lower symmetry was looked for, except any that an order of spins or orbitals brings, so the crystal may be unstable against one.", "The hull is built from a list of measured and predicted phases of these elements, in the same method. Most of those were relaxed by a learned potential and then loosely by DFT, which in a few left the potential's cell as it was.", "The energies of the metals with a U, and of O₂, F₂ and Cl₂, each have a shift that is fitted to measured formation enthalpies.", "A label such as Co1 counts that element's sites, in the structure's order.", "The formation energy is relative to hcp Zn, Co's fitted energy, Fe's fitted energy and O₂'s fitted energy.", "Our list of phases has no other structure of this formula, so none was compared.", "The relaxed crystal is itself among the listed phases, one from the Materials Project.", "In our tests on oxides, the gap in r²SCAN with a U missed measured ones by 0.5 eV on average, and was about as often too wide as too narrow.", "r²SCAN+U can choose the wrong magnetic order, or give one to a crystal that really has none."], "caution": "Some of these results are doubtful; see the notes after them.", "values": {"formation_energy_eV_per_atom": -1.618, "energy_above_hull_meV_per_atom": 8, "band_gap_eV": 0.98, "density_g_per_cm3": 5.2, "volume_Å3_per_atom": 10.78, "magnetic_order": "ferrimagnetic", "kind_of_order_is_decided_in_this_method": true, "net_moment_μB_per_formula_unit": 31.0, "dimensions_of_bonding": 3, "is_polar": false, "nearest_neighbours_Å": {"Co–O": 1.97, "Zn–O": 1.97, "Fe–O": 2.03}, "neighbours": {"Zn": "4 O at 1.97 Å [ZnO₄ tetrahedron]", "Co1 and Co2": "4 O at 1.97 Å [CoO₄ tetrahedron]", "Fe1 and Fe2": "6 O at 2.03 to 2.04 Å [FeO₆ octahedron, angles 85 to 95°]", "O1, O3 and O4": "1 Co at 1.97 Å and 3 Fe at 2.03 to 2.04 Å", "O2": "1 Zn at 1.97 Å and 3 Fe (1 at 2.03 and 2 at 2.04 Å)"}, "shortest_distances_of_other_pairs_Å": {"Fe–Fe": 2.98, "Co–Fe": 3.5, "Zn–Fe": 3.5, "Zn–Co": 3.66, "Co–Co": 3.66}, "lowest_mixture_of_other_formulas": [{"formula": "CoFe2O4", "space_group": "Imma", "share_of_atoms": 0.75, "formation_energy_eV_per_atom": -1.6, "structure_is_from": "the Materials Project"}, {"formula": "ZnFe2O4", "space_group": "Fd-3m", "share_of_atoms": 0.25, "formation_energy_eV_per_atom": -1.705, "structure_is_from": "the Materials Project"}], "energy_above_that_mixture_meV_per_atom": 8}, "structure": {"cell": {"a": 5.977, "c": 8.452}, "sites": [["Zn", "1a", 0, 0, 0], ["Co", "1c", 0.5, 0.5, 0.5], ["Co", "2g", 0, 0.5, 0.2498], ["Fe", "4j", 0.2498, 0, 0.375], ["Fe", "4k", 0.2502, 0.5, 0.8752], ["O", "4j", 0.2306, 0, 0.6152], ["O", "4j", 0.2695, 0, 0.1346], ["O", "4k", 0.2305, 0.5, 0.6348], ["O", "4k", 0.2697, 0.5, 0.1153]], "relaxed_in": "r²SCAN+U (U = 2.3 eV on Co and 2.5 eV on Fe)", "before_relaxation": {"source": "a calculated one from the Materials Project", "space_group": "P-4m2", "cell": {"a": 6.044, "c": 8.548}, "sites": [["Zn", "1a", 0, 0, 0], ["Co", "1c", 0.5, 0.5, 0.5], ["Co", "2g", 0, 0.5, 0.2498], ["Fe", "4j", 0.2499, 0, 0.3749], ["Fe", "4k", 0.2499, 0.5, 0.8751], ["O", "4j", 0.2296, 0, 0.6147], ["O", "4j", 0.2705, 0, 0.1352], ["O", "4k", 0.2292, 0.5, 0.6355], ["O", "4k", 0.2706, 0.5, 0.1147]]}}, "notes_on_the_results": {"notes": ["Through its 4 O, Zn shares corners with 12 Fe. Through its 4 O, each Co shares corners with 12 Fe. Through its 6 O, Fe1 shares edges with 6 Fe, and corners with 1 Zn and 5 Co. Through its 6 O, Fe2 shares edges with 6 Fe, and corners with 2 Zn and 4 Co.", "Occupations of the d shells' natural orbitals, out of 1 for each spin, with U = 2.3 eV on Co and 2.5 eV on Fe: Co1, majority 0.99 × 5 and minority 1.00 × 2, 0.10 × 3; Co2, majority 0.99 × 5 and minority 1.00 × 2, 0.10 × 3; Fe1, majority 1.00 × 3, 0.99 × 2 and minority 0.28 × 2, 0.08 × 3; Fe2, majority 1.00 × 3, 0.99 × 2 and minority 0.28, 0.27, 0.08 × 3.", "The electrons with a U may settle in several states, and this is the lowest that a search found in this cell.", "Whether the band gap is direct is left open, since the calculated cell is nearly 2 copies of a smaller one, whose bands it folds together."]}, "run_times": {"relaxation_and_ground_state": ["The learned potential PET-OMat, first guess at the structure, which DFT may not use (28 atoms): 13 s on 4 vCPUs (Intel Xeon).", "r²SCAN+U single point, 81 runs: from 16 s to 3.6 min (both of those: 28 atoms, 36 k-points, spin-polarised, light settings) on 4 vCPUs, summing to 80 min.", "r²SCAN+U single point, 11 runs (spin-polarised, light settings): from 10 s to 51 s (both of those: 28 atoms, 36 k-points) on 16 vCPUs, summing to 3.4 min.", "r²SCAN+U search for the lowest filling of the orbitals, 3 runs (28 atoms, 8 k-points, spin-polarised, light settings): 16 s to 25 min each on 4 vCPUs (Intel Xeon 6975P-C), summing to 27 min.", "r²SCAN+U relaxation, 5 runs (spin-polarised): from 51 s (28 atoms, 64 k-points, 2 steps) to 4.1 min (56 atoms, 16 k-points, 6 steps) on 4 vCPUs, summing to 11 min.", "r²SCAN+U single point with band energies (28 atoms, 150 k-points, bands at 66 k-points, spin-polarised): 6 s on one H100 GPU.", "r²SCAN+U single point with band energies (28 atoms, 150 k-points, bands at 10 k-points, spin-polarised): 2.4 min on 4 vCPUs (Intel Xeon 6975P-C).", "Together these used 8.9 vCPU-hours and 6 s of an H100."]}}